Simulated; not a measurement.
{"material": "amorphous Nd₀.₇Dy₀.₃O₁.₅ on InAs", "family": "amorphous insulators on silicon, germanium and other cubic channels", "design": {"channel": "InAs", "host": "Nd", "guest": "Dy", "share": 0.3, "nitrogen": 0}, "what": "one periodic stack of partly crystallised Nd₀.₇Dy₀.₃O₁.₅ and InAs(001), with two interfaces", "formula": "Dy17In48Nd39As40O96", "method": "A stack is periodic, with two abrupt interfaces on InAs(001), and has no native oxide, interlayer, hydrogen or fixed charge. Both of the channel's faces end in In. The insulator has just enough extra anions to take the electrons of the faces' cut bonds. The insulator was melted and quenched between the faces by the learned potential PET-MAD, with every mass set to 25 u, under restraints that keep the channel whole, its back bonds free of anions, the anions apart and the film unpolarised. Then r²SCAN relaxed it for up to about eight steps at one k-point, with the channel's inner planes held, and lined up the two sides by the potentials at their atoms. The insulator's edges are medians over 6 cells of the glass alone, which PET-MAD quenched and r²SCAN relaxed. They are from PBE0 with 1/ε∞ of exact exchange, in one snapshot of PET-MAD's zero-point and 300 K vibrations. The channel's edges are HSE06's at r²SCAN's lattice, with the valence edge raised as spin–orbit coupling raises r²SCAN's. The code is our DFT code, but for the channel's lattice and spin–orbit shift and the glass's ε∞, which are VASP's.", "check_against_measurements": {"summary": "This method failed its check, against internal photoemission from one group on 12 channels and photoemission from seven groups on silicon. Between channels, a change in the insulator's conduction edge over the channel's valence edge was 0.68 eV off (root mean square), where 0.5 was allowed and predicting no change gives 0.70. A change of insulator was 0.69 eV off for electrons, against 0.64, and 0.87 for holes, against 0.92. Without silica, both were about twice as far off as predicting no change. Against internal photoemission, the conduction edges of insulators other than silica lay 0.5 eV too low on silicon, on average, and 0.5 eV too high on germanium. Barriers for holes were 0.7 eV too high on average, and Al₂O₃'s and HfO₂'s on silicon 0.9 to 2.3 eV too high. Nine of the alloy channels weren't compared, SiGe among them. The channel's gap, which the barrier for electrons subtracts, is unchecked, as are the density, the permittivity and the bonds.", "properties": {}}, "known_limit": "Where our DFT code holds a lanthanide's 4f shell in the core, it uses pslibrary's PAW files with an added f projector. That projector was set by agreement with VASP, so a repeat in VASP isn't wholly independent.", "caveats": ["The potential feels no long-range field, and it sets where the ions near the interface end up, and so the interface's dipole. Melting eight pairs again in r²SCAN moved their mean barriers by up to 0.7 eV, and the standard errors leave that out.", "A stack has a gap if r²SCAN gives it over 0.3 eV at its one k-point. The others are averaged in, and the mean is unsound if they are the majority.", "The learned potential treated Dy as Y. DFT has Dy with its 4f shell in the core, so the edges leave out any 4f levels.", "The learned potential treated Nd as La. DFT has Nd with its 4f shell in the core, so the edges leave out any 4f levels.", "By our own rule, a cell is partly crystallised if its cations' strongest Bragg peak is over half a perfect crystal's. Glassy ones have 0.15 to 0.4 of it, and some lie between.", "The hybrid's gaps of these glasses can miss those of real films by about 2 eV either way. Silica's is 9.9 eV against a measured 8.9 (Afanas'ev and Stesmans, 2000)."], "this_stack": {"electron_barrier_ev": 2.955, "hole_barrier_ev": 1.834, "r2scan_gap_at_one_k_point_ev": 0.926}, "mean_of_all_stacks": {"electron_barrier_ev": 3.007, "hole_barrier_ev": 1.781, "percent_with_a_gap": 100.0}, "partly_crystallised": true, "strongest_bragg_peak_of_the_cations": 0.677, "mean_atom_of_the_channel_faces": {"bonds_to_insulator_anions": 2.25, "bonds_to_insulator_cations": 0.0, "bonds_along_the_face": 0.0, "share_with_under_four_bonds": 0.125}, "largest_force_left_ev_angstrom": 0.784, "quench_ps": 13.8, "structure_from_learned_potential": {"lattice_angstrom": [[12.219, 0.0, 0.0], [0.0, 12.219, 0.0], [0.0, 0.0, 34.228]], "sites_fractional": [["In", 0.0079, 0.0313, 0.4463], ["In", 0.2119, 0.2601, 0.4608], ["In", 0.9961, 0.5113, 0.4442], ["In", 0.279, 0.7922, 0.4482], ["In", 0.4944, 0.016, 0.4356], ["In", 0.7736, 0.3018, 0.4411], ["In", 0.511, 0.5548, 0.4684], ["In", 0.7538, 0.7736, 0.4475], ["As", 0.1303, 0.3857, 0.4048], ["As", 0.3556, 0.1461, 0.4027], ["As", 0.1257, 0.8872, 0.4044], ["As", 0.381, 0.6331, 0.4094], ["As", 0.6084, 0.3966, 0.4071], ["As", 0.8779, 0.1455, 0.4009], ["As", 0.6335, 0.8877, 0.3996], ["As", 0.8704, 0.6381, 0.4013], ["In", 0.0092, 0.2591, 0.3559], ["In", 0.2546, 0.007, 0.3567], ["In", 0.0047, 0.7565, 0.3572], ["In", 0.2591, 0.5073, 0.3586], ["In", 0.5013, 0.2541, 0.3589], ["In", 0.7605, 0.0115, 0.3555], ["In", 0.5042, 0.7507, 0.358], ["In", 0.7457, 0.5004, 0.3577], ["As", 0.125, 0.125, 0.3124], ["As", 0.375, 0.375, 0.3124], ["As", 0.125, 0.625, 0.3124], ["As", 0.375, 0.875, 0.3124], ["As", 0.625, 0.125, 0.3124], ["As", 0.875, 0.375, 0.3124], ["As", 0.625, 0.625, 0.3124], ["As", 0.875, 0.875, 0.3124], ["In", 0.0, 0.0, 0.2677], ["In", 0.25, 0.25, 0.2677], ["In", 0.0, 0.5, 0.2677], ["In", 0.25, 0.75, 0.2677], ["In", 0.5, 0.0, 0.2677], ["In", 0.75, 0.25, 0.2677], ["In", 0.5, 0.5, 0.2677], ["In", 0.75, 0.75, 0.2677], ["As", 0.125, 0.375, 0.2231], ["As", 0.375, 0.125, 0.2231], ["As", 0.125, 0.875, 0.2231], ["As", 0.375, 0.625, 0.2231], ["As", 0.625, 0.375, 0.2231], ["As", 0.875, 0.125, 0.2231], ["As", 0.625, 0.875, 0.2231], ["As", 0.875, 0.625, 0.2231], ["In", 0.0, 0.25, 0.1785], ["In", 0.25, 0.0, 0.1785], ["In", 0.0, 0.75, 0.1785], ["In", 0.25, 0.5, 0.1785], ["In", 0.5, 0.25, 0.1785], ["In", 0.75, 0.0, 0.1785], ["In", 0.5, 0.75, 0.1785], ["In", 0.75, 0.5, 0.1785], ["As", 0.125, 0.125, 0.1339], ["As", 0.375, 0.375, 0.1339], ["As", 0.125, 0.625, 0.1339], ["As", 0.375, 0.875, 0.1339], ["As", 0.625, 0.125, 0.1339], ["As", 0.875, 0.375, 0.1339], ["As", 0.625, 0.625, 0.1339], ["As", 0.875, 0.875, 0.1339], ["In", 0.0004, 0.9987, 0.0888], ["In", 0.2484, 0.2524, 0.0877], ["In", 0.0151, 0.4827, 0.0894], ["In", 0.2555, 0.7438, 0.0875], ["In", 0.4888, 0.0095, 0.0893], ["In", 0.7515, 0.2505, 0.0904], ["In", 0.4967, 0.5035, 0.0889], ["In", 0.7539, 0.7475, 0.0911], ["As", 0.1469, 0.3848, 0.0392], ["As", 0.3618, 0.1222, 0.0395], ["As", 0.1344, 0.8807, 0.0446], ["As", 0.3678, 0.6111, 0.0407], ["As", 0.6295, 0.3769, 0.046], ["As", 0.883, 0.138, 0.0437], ["As", 0.6212, 0.8771, 0.0526], ["As", 0.8909, 0.6214, 0.0509], ["In", 0.0501, 0.2226, 0.0009], ["In", 0.1932, 0.0306, 0.991], ["In", 0.9986, 0.7637, 0.005], ["In", 0.3052, 0.5119, 0.9672], ["In", 0.4818, 0.2703, 0.0046], ["In", 0.7622, 0.9905, 0.0122], ["In", 0.5087, 0.7428, 0.009], ["In", 0.7465, 0.5257, 0.0083], ["O", 0.9416, 0.4136, 0.5715], ["O", 0.0124, 0.5336, 0.8919], ["O", 0.1859, 0.6345, 0.965], ["O", 0.3848, 0.881, 0.7662], ["O", 0.9269, 0.6482, 0.7427], ["Nd", 0.2022, 0.9988, 0.8787], ["Nd", 0.8028, 0.7307, 0.6966], ["O", 0.415, 0.7304, 0.6946], ["O", 0.8677, 0.1706, 0.6398], ["Dy", 0.8291, 0.5136, 0.6172], ["O", 0.1377, 0.8968, 0.7527], ["O", 0.5249, 0.1377, 0.8739], ["O", 0.6591, 0.8839, 0.7886], ["Nd", 0.7597, 0.7847, 0.947], ["O", 0.6899, 0.6476, 0.9016], ["O", 0.614, 0.4618, 0.5072], ["Nd", 0.819, 0.513, 0.8715], ["O", 0.0461, 0.1041, 0.895], ["Nd", 0.5393, 0.7616, 0.7478], ["O", 0.9002, 0.1456, 0.742], ["O", 0.7854, 0.1871, 0.8985], ["O", 0.8393, 0.3698, 0.8272], ["O", 0.1777, 0.6649, 0.6928], ["Nd", 0.988, 0.7989, 0.7824], ["O", 0.8579, 0.8562, 0.0016], ["Nd", 0.8843, 0.0285, 0.8778], ["O", 0.7963, 0.4661, 0.9543], ["Nd", 0.6927, 0.7555, 0.8412], ["Nd", 0.4673, 0.2686, 0.6244], ["Nd", 0.034, 0.0369, 0.7112], ["Nd", 0.0097, 0.741, 0.8856], ["O", 0.1073, 0.1329, 0.4816], ["Dy", 0.076, 0.5067, 0.5458], ["O", 0.771, 0.2338, 0.4957], ["O", 0.5709, 0.7214, 0.5719], ["Nd", 0.2103, 0.5085, 0.8639], ["Dy", 0.2781, 0.2346, 0.8203], ["O", 0.4669, 0.9567, 0.6399], ["O", 0.7655, 0.5971, 0.5635], ["O", 0.2612, 0.8065, 0.6261], ["O", 0.4079, 0.8969, 0.4699], ["O", 0.4025, 0.5972, 0.9233], ["O", 0.6839, 0.6196, 0.7322], ["O", 0.9428, 0.3847, 0.7462], ["O", 0.0796, 0.2007, 0.5749], ["Dy", 0.8666, 0.2702, 0.6968], ["O", 0.557, 0.194, 0.9573], ["O", 0.4596, 0.5588, 0.6378], ["O", 0.2806, 0.2242, 0.6345], ["Nd", 0.5302, 0.7592, 0.6391], ["O", 0.9907, 0.3092, 0.9529], ["Nd", 0.5999, 0.4917, 0.6854], ["O", 0.6757, 0.1012, 0.7157], ["Nd", 0.5432, 0.2614, 0.5065], ["O", 0.0672, 0.2137, 0.6856], ["O", 0.6108, 0.3621, 0.7906], ["O", 0.909, 0.967, 0.4897], ["Nd", 0.738, 0.2787, 0.948], ["O", 0.0482, 0.8961, 0.8462], ["Nd", 0.2609, 0.8299, 0.6995], ["Nd", 0.0058, 0.7957, 0.5154], ["O", 0.928, 0.4135, 0.6604], ["O", 0.38, 0.1044, 0.573], ["Nd", 0.7795, 0.481, 0.7699], ["Nd", 0.0731, 0.3202, 0.6285], ["Dy", 0.7477, 0.7911, 0.5681], ["O", 0.2691, 0.1884, 0.8905], ["O", 0.4549, 0.3573, 0.5636], ["Dy", 0.7439, 0.2208, 0.5976], ["O", 0.8411, 0.1119, 0.8197], ["Nd", 0.0298, 0.5092, 0.9567], ["Nd", 0.5611, 0.5256, 0.5721], ["O", 0.9361, 0.6427, 0.6522], ["O", 0.8935, 0.6845, 0.8357], ["Nd", 0.4378, 0.2845, 0.9036], ["Nd", 0.0328, 0.5281, 0.7043], ["Dy", 0.5717, 0.5437, 0.93], ["O", 0.2083, 0.815, 0.5035], ["O", 0.6246, 0.3837, 0.9013], ["O", 0.6289, 0.6334, 0.9842], ["O", 0.1085, 0.6803, 0.5652], ["O", 0.0524, 0.9388, 0.6523], ["Nd", 0.9844, 0.0367, 0.5947], ["Nd", 0.9624, 0.2584, 0.5205], ["Nd", 0.2915, 0.735, 0.5614], ["Nd", 0.281, 0.0106, 0.5188], ["O", 0.3664, 0.8725, 0.879], ["O", 0.4078, 0.8867, 0.552], ["Dy", 0.6341, 0.0009, 0.6663], ["Nd", 0.2821, 0.0146, 0.6242], ["O", 0.2023, 0.43, 0.6924], ["Nd", 0.5595, 0.2402, 0.7415], ["Dy", 0.7453, 0.0581, 0.5079], ["O", 0.6188, 0.1214, 0.7948], ["Dy", 0.7641, 0.0304, 0.7658], ["O", 0.165, 0.9676, 0.5691], ["O", 0.4603, 0.3267, 0.6872], ["O", 0.3709, 0.1965, 0.7613], ["O", 0.3033, 0.5848, 0.8135], ["O", 0.1483, 0.1659, 0.7747], ["Nd", 0.3245, 0.7654, 0.824], ["Nd", 0.2575, 0.2509, 0.7041], ["Dy", 0.5418, 0.0055, 0.5782], ["O", 0.4234, 0.6355, 0.5168], ["Nd", 0.687, 0.2437, 0.8408], ["O", 0.1275, 0.3283, 0.8427], ["Nd", 0.4855, 0.5093, 0.8035], ["O", 0.186, 0.4377, 0.5893], ["Nd", 0.0625, 0.7632, 0.6253], ["O", 0.8561, 0.1258, 0.5567], ["O", 0.6991, 0.6257, 0.6482], ["Dy", 0.3341, 0.5571, 0.6875], ["O", 0.6506, 0.912, 0.5315], ["O", 0.846, 0.8467, 0.8944], ["O", 0.2241, 0.9282, 0.9445], ["O", 0.6811, 0.3938, 0.613], ["O", 0.626, 0.1503, 0.5515], ["O", 0.2497, 0.0396, 0.6977], ["O", 0.6128, 0.9104, 0.8754], ["O", 0.9492, 0.6949, 0.9525], ["O", 0.8748, 0.4165, 0.4722], ["Nd", 0.5351, 0.9942, 0.9271], ["Dy", 0.1103, 0.2674, 0.9032], ["Nd", 0.5121, 0.9932, 0.8255], ["O", 0.6795, 0.902, 0.6137], ["O", 0.9906, 0.5994, 0.4971], ["O", 0.6061, 0.1417, 0.6279], ["O", 0.3403, 0.2194, 0.4987], ["O", 0.5905, 0.0999, 0.474], ["O", 0.7009, 0.9757, 0.9564], ["Dy", 0.3124, 0.765, 0.929], ["O", 0.456, 0.5363, 0.7354], ["O", 0.6361, 0.8358, 0.694], ["Dy", 0.7848, 0.5641, 0.5029], ["O", 0.4669, 0.828, 0.9597], ["O", 0.9279, 0.8414, 0.5775], ["Dy", 0.2724, 0.0278, 0.7638], ["O", 0.8198, 0.7489, 0.5036], ["O", 0.3777, 0.3745, 0.8455], ["Nd", 0.2661, 0.2903, 0.5581], ["O", 0.2049, 0.7046, 0.8772], ["O", 0.1345, 0.3638, 0.5093], ["O", 0.3127, 0.0528, 0.8253], ["O", 0.204, 0.4169, 0.9279], ["Dy", 0.5218, 0.7951, 0.5116], ["O", 0.6906, 0.5631, 0.8238], ["O", 0.4368, 0.3997, 0.967], ["O", 0.5043, 0.7074, 0.8149], ["O", 0.6348, 0.6735, 0.4763], ["O", 0.886, 0.9009, 0.7419], ["Nd", 0.9796, 0.2515, 0.7943], ["O", 0.715, 0.3631, 0.715]]}, "structure_after_r2scan": {"lattice_angstrom": [[12.219, 0.0, 0.0], [0.0, 12.219, 0.0], [0.0, 0.0, 34.228]], "sites_fractional": [["In", 0.9953, 0.016, 0.4439], ["In", 0.1952, 0.2497, 0.4628], ["In", 0.9869, 0.5179, 0.4441], ["In", 0.2846, 0.7682, 0.457], ["In", 0.4869, 0.0134, 0.436], ["In", 0.774, 0.2997, 0.4409], ["In", 0.492, 0.56, 0.4667], ["In", 0.7686, 0.7919, 0.4549], ["As", 0.1202, 0.3821, 0.4062], ["As", 0.3508, 0.1454, 0.4022], ["As", 0.1308, 0.8757, 0.4071], ["As", 0.3744, 0.6281, 0.406], ["As", 0.6084, 0.3952, 0.4068], ["As", 0.8737, 0.1419, 0.3991], ["As", 0.6309, 0.8828, 0.4028], ["As", 0.8638, 0.6479, 0.402], ["In", 0.007, 0.2562, 0.3562], ["In", 0.2494, 0.0011, 0.3586], ["In", 0.0055, 0.757, 0.3589], ["In", 0.2504, 0.4994, 0.3588], ["In", 0.5006, 0.2524, 0.3599], ["In", 0.7539, 0.0055, 0.3567], ["In", 0.5043, 0.7513, 0.3589], ["In", 0.7464, 0.5026, 0.3594], ["As", 0.125, 0.125, 0.3124], ["As", 0.375, 0.375, 0.3124], ["As", 0.125, 0.625, 0.3124], ["As", 0.375, 0.875, 0.3124], ["As", 0.625, 0.125, 0.3124], ["As", 0.875, 0.375, 0.3124], ["As", 0.625, 0.625, 0.3124], ["As", 0.875, 0.875, 0.3124], ["In", 0.0, 0.0, 0.2677], ["In", 0.25, 0.25, 0.2677], ["In", 0.0, 0.5, 0.2677], ["In", 0.25, 0.75, 0.2677], ["In", 0.5, 0.0, 0.2677], ["In", 0.75, 0.25, 0.2677], ["In", 0.5, 0.5, 0.2677], ["In", 0.75, 0.75, 0.2677], ["As", 0.125, 0.375, 0.2231], ["As", 0.375, 0.125, 0.2231], ["As", 0.125, 0.875, 0.2231], ["As", 0.375, 0.625, 0.2231], ["As", 0.625, 0.375, 0.2231], ["As", 0.875, 0.125, 0.2231], ["As", 0.625, 0.875, 0.2231], ["As", 0.875, 0.625, 0.2231], ["In", 0.0, 0.25, 0.1785], ["In", 0.25, 0.0, 0.1785], ["In", 0.0, 0.75, 0.1785], ["In", 0.25, 0.5, 0.1785], ["In", 0.5, 0.25, 0.1785], ["In", 0.75, 0.0, 0.1785], ["In", 0.5, 0.75, 0.1785], ["In", 0.75, 0.5, 0.1785], ["As", 0.125, 0.125, 0.1339], ["As", 0.375, 0.375, 0.1339], ["As", 0.125, 0.625, 0.1339], ["As", 0.375, 0.875, 0.1339], ["As", 0.625, 0.125, 0.1339], ["As", 0.875, 0.375, 0.1339], ["As", 0.625, 0.625, 0.1339], ["As", 0.875, 0.875, 0.1339], ["In", 0.0018, 0.9986, 0.0884], ["In", 0.2417, 0.2558, 0.0883], ["In", 0.008, 0.4922, 0.0895], ["In", 0.259, 0.74, 0.0874], ["In", 0.4942, 0.0034, 0.0886], ["In", 0.7474, 0.253, 0.0893], ["In", 0.4954, 0.5046, 0.0885], ["In", 0.7519, 0.7491, 0.0897], ["As", 0.1493, 0.4003, 0.0397], ["As", 0.3531, 0.1176, 0.0401], ["As", 0.1263, 0.8666, 0.0441], ["As", 0.369, 0.6095, 0.0391], ["As", 0.6194, 0.3727, 0.0436], ["As", 0.8757, 0.1325, 0.042], ["As", 0.622, 0.8756, 0.0473], ["As", 0.8826, 0.621, 0.0463], ["In", 0.0103, 0.268, 0.007], ["In", 0.2379, 0.9789, 0.9925], ["In", 0.9951, 0.755, 0.9983], ["In", 0.312, 0.5068, 0.9602], ["In", 0.4709, 0.2604, 0.0018], ["In", 0.7631, 0.9821, 0.0043], ["In", 0.5033, 0.7441, 0.0019], ["In", 0.7295, 0.5297, 0.0053], ["O", 0.936, 0.4016, 0.5705], ["O", 0.0119, 0.5261, 0.882], ["O", 0.1916, 0.6276, 0.9626], ["O", 0.3608, 0.8564, 0.7623], ["O", 0.9147, 0.6322, 0.7391], ["Nd", 0.1965, 0.9898, 0.8741], ["Nd", 0.7835, 0.7098, 0.6961], ["O", 0.401, 0.7109, 0.6917], ["O", 0.8593, 0.1499, 0.6385], ["Dy", 0.8177, 0.4984, 0.6167], ["O", 0.1202, 0.8829, 0.7457], ["O", 0.5098, 0.124, 0.8726], ["O", 0.6338, 0.8727, 0.785], ["Nd", 0.7692, 0.7843, 0.9363], ["O", 0.7017, 0.6421, 0.8944], ["O", 0.5776, 0.4574, 0.5071], ["Nd", 0.8232, 0.5154, 0.8605], ["O", 0.0347, 0.0969, 0.8864], ["Nd", 0.5178, 0.7455, 0.7453], ["O", 0.887, 0.1284, 0.7397], ["O", 0.7702, 0.1885, 0.8951], ["O", 0.8264, 0.3586, 0.8223], ["O", 0.1586, 0.6487, 0.687], ["Nd", 0.9773, 0.7805, 0.775], ["O", 0.8694, 0.8615, 0.9884], ["Nd", 0.8633, 0.0356, 0.8784], ["O", 0.7439, 0.4569, 0.9512], ["Nd", 0.6732, 0.7429, 0.8342], ["Nd", 0.4613, 0.2482, 0.6245], ["Nd", 0.0224, 0.0217, 0.7094], ["Nd", 0.0118, 0.7322, 0.8767], ["O", 0.085, 0.1219, 0.4816], ["Dy", 0.0738, 0.4948, 0.5462], ["O", 0.7919, 0.2184, 0.492], ["O", 0.5441, 0.7022, 0.5696], ["Nd", 0.1984, 0.4894, 0.8533], ["Dy", 0.2659, 0.2202, 0.8141], ["O", 0.4571, 0.9427, 0.6387], ["O", 0.7426, 0.576, 0.5635], ["O", 0.2476, 0.8019, 0.6269], ["O", 0.3994, 0.8974, 0.471], ["O", 0.4214, 0.6096, 0.9285], ["O", 0.6666, 0.5999, 0.7296], ["O", 0.9296, 0.3683, 0.7429], ["O", 0.073, 0.1867, 0.5772], ["Dy", 0.8552, 0.2541, 0.6952], ["O", 0.535, 0.1769, 0.954], ["O", 0.4474, 0.5402, 0.6367], ["O", 0.2733, 0.2107, 0.6329], ["Nd", 0.5193, 0.7423, 0.6385], ["O", 0.0007, 0.3165, 0.9507], ["Nd", 0.5827, 0.4756, 0.6856], ["O", 0.6576, 0.0865, 0.7149], ["Nd", 0.5155, 0.2537, 0.5105], ["O", 0.0594, 0.1934, 0.6822], ["O", 0.5962, 0.3525, 0.7866], ["O", 0.8757, 0.9287, 0.4772], ["Nd", 0.6963, 0.2754, 0.9419], ["O", 0.0944, 0.8589, 0.8365], ["Nd", 0.2475, 0.8112, 0.6976], ["Nd", 0.0044, 0.7757, 0.519], ["O", 0.9185, 0.3972, 0.6584], ["O", 0.3777, 0.0996, 0.5733], ["Nd", 0.7609, 0.4578, 0.7654], ["Nd", 0.066, 0.3103, 0.6293], ["Dy", 0.7401, 0.7739, 0.5689], ["O", 0.2551, 0.1798, 0.8855], ["O", 0.4404, 0.3435, 0.5666], ["Dy", 0.7365, 0.2041, 0.5974], ["O", 0.8271, 0.1028, 0.8179], ["Nd", 0.0482, 0.513, 0.9457], ["Nd", 0.5542, 0.5077, 0.5788], ["O", 0.9174, 0.6278, 0.6509], ["O", 0.8896, 0.6771, 0.829], ["Nd", 0.4195, 0.2756, 0.8985], ["Nd", 0.0171, 0.5128, 0.7014], ["Dy", 0.5876, 0.5392, 0.924], ["O", 0.1948, 0.8205, 0.5056], ["O", 0.5986, 0.3685, 0.8942], ["O", 0.6331, 0.6509, 0.9765], ["O", 0.1003, 0.6716, 0.5676], ["O", 0.0326, 0.923, 0.652], ["Nd", 0.9768, 0.0251, 0.597], ["Nd", 0.9602, 0.2461, 0.5247], ["Nd", 0.2774, 0.7436, 0.5625], ["Nd", 0.2762, 0.0037, 0.5202], ["O", 0.3531, 0.8643, 0.8749], ["O", 0.4005, 0.8854, 0.552], ["Dy", 0.6203, 0.9812, 0.6665], ["Nd", 0.2759, 0.0038, 0.6243], ["O", 0.1839, 0.4107, 0.6882], ["Nd", 0.5456, 0.2254, 0.7402], ["Dy", 0.733, 0.0547, 0.5074], ["O", 0.6036, 0.1105, 0.7935], ["Dy", 0.7479, 0.0169, 0.7646], ["O", 0.1603, 0.959, 0.5702], ["O", 0.4509, 0.312, 0.6858], ["O", 0.3572, 0.1821, 0.7566], ["O", 0.2856, 0.5743, 0.8043], ["O", 0.1347, 0.149, 0.7691], ["Nd", 0.3026, 0.752, 0.8213], ["Nd", 0.2444, 0.2323, 0.7014], ["Dy", 0.5356, 0.9943, 0.5789], ["O", 0.3825, 0.6621, 0.5036], ["Nd", 0.674, 0.2371, 0.837], ["O", 0.1127, 0.3125, 0.8357], ["Nd", 0.4708, 0.4992, 0.7997], ["O", 0.1789, 0.4236, 0.5896], ["Nd", 0.0487, 0.7489, 0.6272], ["O", 0.8488, 0.1063, 0.5556], ["O", 0.6784, 0.6074, 0.6444], ["Dy", 0.3181, 0.539, 0.6848], ["O", 0.6493, 0.8996, 0.5315], ["O", 0.8607, 0.8492, 0.8859], ["O", 0.2044, 0.9175, 0.9394], ["O", 0.6695, 0.3756, 0.6124], ["O", 0.6194, 0.1438, 0.55], ["O", 0.241, 0.0211, 0.6941], ["O", 0.6043, 0.8932, 0.8729], ["O", 0.9535, 0.6849, 0.9444], ["O", 0.8589, 0.4294, 0.4714], ["Nd", 0.5318, 0.9884, 0.9235], ["Dy", 0.0998, 0.2579, 0.8969], ["Nd", 0.4995, 0.9812, 0.8244], ["O", 0.6644, 0.8795, 0.6135], ["O", 0.0342, 0.6002, 0.4936], ["O", 0.6006, 0.1209, 0.6259], ["O", 0.3253, 0.2044, 0.5003], ["O", 0.5796, 0.1036, 0.474], ["O", 0.7057, 0.9712, 0.9474], ["Dy", 0.3061, 0.756, 0.9244], ["O", 0.4418, 0.5202, 0.7328], ["O", 0.6204, 0.8158, 0.6928], ["Dy", 0.7463, 0.5516, 0.5017], ["O", 0.4336, 0.8528, 0.9624], ["O", 0.9181, 0.8302, 0.578], ["Dy", 0.2567, 0.0091, 0.7605], ["O", 0.819, 0.7202, 0.5076], ["O", 0.362, 0.3654, 0.84], ["Nd", 0.2539, 0.2718, 0.5618], ["O", 0.2068, 0.6746, 0.8764], ["O", 0.1274, 0.3472, 0.5111], ["O", 0.305, 0.0424, 0.8209], ["O", 0.2088, 0.4168, 0.9187], ["Dy", 0.5136, 0.7918, 0.5118], ["O", 0.6805, 0.5549, 0.8178], ["O", 0.4266, 0.3814, 0.9615], ["O", 0.4896, 0.6935, 0.8125], ["O", 0.6228, 0.6731, 0.4759], ["O", 0.8646, 0.8815, 0.7389], ["Nd", 0.9647, 0.2363, 0.7907], ["O", 0.7009, 0.3454, 0.7117]]}, "definitions": "The barrier for holes is the channel's valence edge less the insulator's, and that for electrons is the insulator's conduction edge less the channel's. By our own rule, the glass's valence edge passes over one filled level for every 20 anions, which in oxides usually puts it 0.2 to 0.7 eV under the highest, and with nitrogen can put it further. Its conduction edge passes over up to as many empty levels that are spread over fewer than ten atoms.", "run_times": ["r²SCAN and HSE06 on the channel's crystal in our DFT code (8 atoms): 52 s on 16 vCPUs (AMD EPYC).", "melt, quench and vibrations of the glass with PET-MAD, 6 runs (100 atoms): 1,893 to 3,154 s each on 4 vCPUs (AMD EPYC).", "r²SCAN relaxation of the glass in our DFT code, 6 runs (100 atoms): 210 to 644 s each on 16 vCPUs (Intel Xeon).", "levels of the glass in our DFT code, once with HSE06 and twice with dielectric-dependent PBE0, 6 runs (100 atoms): 318 to 732 s each on 16 vCPUs (Intel Xeon).", "melt and quench of the insulator on the channel with PET-MAD, 10 runs (240 atoms): 828 to 2,774 s each on 16 vCPUs (AMD EPYC, Intel Xeon).", "r²SCAN relaxation of the stack in our DFT code, 10 runs (240 atoms): 406 to 1,346 s each on 16 vCPUs (AMD EPYC, Intel Xeon)."]}